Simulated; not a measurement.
{"formula": "ErCo3B2", "space_group": "P6/mmm", "property": "magnetic moments under pressure", "method": {"name": "r²SCAN, from cells of slightly less and more volume with the shape and atoms relaxed, at 0 K", "program": "our DFT code", "known_error": "In our tests of r²SCAN on three strongly magnetic metals, the net moment's fall with pressure was within 12% of the measured one in two of them, but three times too small in YFe₂, and in 29 crystals whose d ln m/d ln V was 1 or more, another meta-GGA found no magnetic order in half, and typically differed by a factor of two in the rest; none of those tests used our PAW files with 4f in the core."}, "notes": ["The remaining notes are on the crystal's structure and ground state.", "Er is calculated as trivalent, with its 4f electrons held in the core, so their moment and levels are left out. Its PAW file is pslibrary's, regenerated with an added f projector that was set by agreement with VASP.", "r²SCAN puts the magnetic metals Cr, Fe and Co too low in energy beside many of their compounds, so one that has been made can seem unstable, most of all where that element is among its competing phases.", "r²SCAN can give a metal moments that are too large, or that the real one lacks, and can choose the wrong order."], "values": {"log_moment_slope_with_log_volume": 3.18, "hydrostatic_bulk_modulus_GPa": 216}, "structure": {"cell": {"a": 4.997, "c": 2.929}, "sites": [["Er", "1a", 0, 0, 0], ["Co", "3g", 0.5, 0, 0.5], ["B", "2c", "1/3", "2/3", 0]], "relaxed_in": "r²SCAN", "starting_structure": "a measured one from the Crystallography Open Database"}, "ground_state": {"method": "r²SCAN", "program": "our DFT code", "energy_above_hull_meV_per_atom": 13, "magnetic_order_without_4f_moments": "ferrimagnetic", "kind_of_order_is_decided_in_this_method": false}, "notes_on_the_results": {"notes": ["With 2% less and more volume (steps of 0.02 in ln V), and the shape and atoms relaxed, in the same magnetic order, the pressure changes by +4.51 and −4.12 GPa, which is a bulk modulus of 216 GPa. Each 1% of volume changes a by 0.32% and c by 0.36%.", "The integral of the spin density's size, which is 0.30 μB per atom, changes by −6.07% when squeezed and by +6.65% when stretched, so d ln m/d ln V is 3.18. The net moment changes by −0.010 and +0.013 μB per formula unit."]}, "run_times": {"this_property": ["Our DFT code, r²SCAN relaxation in a fixed cell, 6 runs (6 atoms, 1,400 k-points, spin-polarised): from 10 s (2 steps) to 23 s (3 steps) on 16 vCPUs (AMD EPYC), summing to 98 s."]}}